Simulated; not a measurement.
{"material": "amorphous SiO₂/largely crystalline HfO₂ with an oxide layer of 50% Dy and 50% Ge", "family": "dipole layers between amorphous silica and largely crystalline hafnia", "design": {"dopant": "Ge", "codopant": "Dy", "share": 50}, "added_cations_1e14_per_cm2": {"Dy": 3.63, "Ge": 3.63}, "method": "Learned potentials made this structure. NEP89 quenched the two films, and PET-MAD relaxed them, and then, with every mass set to 25 u, melted the middle of the stack at 5000 K, held it at 3200 K for 4.5 ps, cooled it to 1400 K in 9 ps and then to 100 K, and relaxed it. r²SCAN in our DFT code at 500 eV (PAW, Γ point, dipole correction) then relaxed it for up to 12 steps, towards 0.12 eV/Å. Atoms tagged 0 stayed where the potentials put them, and those tagged 2 moved as one body. The undoped stacks' and crystalline oxides' values were calculated beforehand in our DFT code, with the same PAW files. A threshold shift is the vacuum step of a blank, which is the same stack with a layer of HfO₂, less this stack's. The learned potential is poor for open 4f shells, so it melted Y in place of Dy, and only the DFT relaxation tells the two apart. There Dy is trivalent, with its 4f electrons held in the core, so their levels are left out of the gap.", "check_against_measurements": "This method missed its check: for six elements, differences between mean shifts were 0.32 V off, where 0.25 was allowed and predicting no change gives 0.44. That supports a large change's direction, and not its size. The other quantities are unchecked. Measured with Dy alone, in other stacks: about −0.25 V from a 1 nm cap, of which an unknown share reached the interface (Van Elshocht et al., Journal of Vacuum Science and Technology B 27, 209, 2009). No measured shift was compared for Ge.", "limits": "There is no silicon channel, gate metal or fixed charge, and the layer was put at the interface by hand. The potentials have no explicit long-range electrostatics. PET-MAD's energies favour large dipoles more than r²SCAN's do, so it probably exaggerates differences between layers. The slab's free faces can set its gap. The melt's height is fixed by an assumed volume for each oxide, which the added thickness mostly repeats.", "note": "This is one small glass. Its step scatters from glass to glass by 0.6 to 1.2 V, depending on the layer, so only the mean of many is a prediction. A state's shares are as our DFT code divides it among the atoms, and another division would give other shares.", "caution": "Some of these results are doubtful; see the notes after them.", "zero_of_the_shifts": "The blank only adds HfO₂ to HfO₂, which should shift nothing, yet its vacuum step lies 0.26 ± 0.05 V from that of the stack with no layer, for an unknown cause. So the zero of these shifts is unsure by about that much, and those from the blank were mostly more negative than the measured ones. This layer's mean shift is negative from the blank and positive from the stack with no layer, so the calculation doesn't show which way it moves a threshold.", "threshold_shift_of_all_cells_V": {"mean": -0.188, "standard_error": 0.068, "cells": 127, "mean_from_the_stack_with_no_layer": 0.074}, "r2SCAN": {"vacuum_step_hafnia_less_silica_eV": -1.855, "slab_gap_eV": 4.019, "highest_filled_state_shares": {"O": 0.95, "Si": 0.01, "Hf": 0.01, "Ge": 0.01, "Dy": 0.01}, "lowest_empty_state_shares": {"O": 0.39, "Si": 0.0, "Hf": 0.6, "Ge": 0.0, "Dy": 0.0}, "threshold_shift_V": 0.516, "largest_force_left_eV_per_angstrom": 0.072, "dopants": {"Dy": {"effective_coordination_number": 5.81, "oxygen_bond_angstrom": 2.29, "share_of_its_oxygens_on_Si": 0.43, "share_of_its_oxygens_on_Hf": 0.48}, "Ge": {"effective_coordination_number": 3.93, "oxygen_bond_angstrom": 1.755, "share_of_its_oxygens_on_Si": 0.36, "share_of_its_oxygens_on_Hf": 0.29}}, "Si_O_Si_bridges": 43, "oxygens_on_one_Si": 10, "O_O_bonds": 0}, "structure_from_the_learned_potentials": {"cell_angstrom": [10.5, 10.5, 30.0], "elements": "O Si O O O O Si O O O Si O O O Si O O Si O Si O Si O O O Si O Si Si O Si Si O O O O Si O O O O O Si O O O O O Si Si Si Si O O O O O O O O Si O O Si Si Si O O Si O Si O Hf O O O Hf Hf Hf O O O Hf Hf O O O Hf Hf O O Hf O O O O Hf O O Hf Hf Hf O O O O O O Hf O Hf O O O O O Hf O Hf Hf O Hf O Hf O O O O O O Hf O Hf O O O O O Hf Hf O O O O Ge O O O O Dy Ge O O O Ge O O O O Dy O Dy O Ge O Dy", "tags": "1010111101100101101110101000101111011100001000010010101001000001011011002222222111221221121211111221122211222111212121212121212122112212121112111111111111111111111111", "positions_angstrom": [[4.843, 3.383, 11.862], [9.276, 6.598, 9.212], [1.484, 10.467, 11.072], [2.996, 5.014, 5.495], [6.677, 1.6, 11.542], [9.781, 5.255, 13.019], [0.956, 5.151, 12.969], [0.074, 0.77, 13.322], [1.563, 6.036, 7.226], [8.774, 6.326, 10.725], [0.265, 0.909, 11.691], [9.256, 2.443, 7.779], [2.486, 1.594, 9.219], [8.299, 7.933, 15.983], [8.118, 1.306, 7.668], [9.303, 0.78, 10.945], [4.834, 5.508, 13.086], [5.619, 5.34, 8.766], [4.023, 0.9, 11.29], [2.864, 0.403, 10.262], [6.424, 1.01, 15.733], [3.418, 9.474, 7.749], [1.72, 9.811, 17.404], [8.483, 7.932, 8.694], [6.566, 7.515, 13.059], [4.455, 5.193, 6.198], [5.246, 6.572, 5.835], [1.819, 4.564, 6.562], [7.136, 8.967, 12.8], [4.248, 5.209, 7.856], [5.152, 1.799, 11.988], [0.442, 3.684, 10.657], [1.561, 6.559, 13.525], [9.31, 10.341, 15.477], [0.328, 7.123, 9.158], [8.665, 8.944, 13.46], [9.28, 8.768, 14.943], [1.726, 3.999, 13.758], [0.644, 3.569, 9.066], [4.739, 2.2, 7.912], [10.146, 8.079, 6.784], [4.772, 8.794, 7.173], [8.748, 5.064, 11.761], [6.522, 4.073, 8.247], [7.016, 1.912, 6.634], [3.622, 9.763, 9.352], [6.17, 6.789, 8.294], [7.298, 9.668, 11.287], [5.922, 2.996, 7.156], [5.887, 7.631, 6.92], [7.68, 0.663, 10.653], [8.675, 8.676, 7.268], [6.121, 9.955, 13.676], [8.685, 10.321, 7.317], [0.906, 2.362, 11.432], [0.257, 4.085, 6.459], [2.465, 3.141, 7.084], [9.33, 3.806, 10.907], [2.119, 8.528, 7.602], [7.323, 1.287, 9.083], [10.026, 3.853, 7.913], [3.101, 0.407, 7.016], [5.366, 3.873, 5.896], [5.631, 4.862, 11.864], [0.922, 7.451, 7.665], [5.3, 0.431, 14.668], [7.223, 4.732, 12.179], [9.201, 5.213, 8.313], [9.742, 1.209, 14.654], [5.415, 5.393, 10.352], [3.167, 1.871, 7.764], [7.318, 8.254, 6.43], [9.75, 2.523, 22.976], [8.395, 9.527, 24.436], [3.144, 6.023, 24.446], [8.395, 6.023, 24.437], [9.763, 6.022, 22.969], [7.093, 4.271, 24.075], [9.762, 9.524, 22.967], [9.67, 5.979, 20.906], [1.75, 9.167, 20.191], [4.343, 2.338, 20.902], [1.848, 7.773, 24.076], [7.1, 7.774, 24.067], [9.505, 2.806, 20.786], [8.336, 0.787, 22.486], [5.945, 2.525, 24.504], [2.355, 0.829, 20.502], [5.63, 6.261, 18.928], [3.086, 4.266, 22.495], [1.798, 5.746, 20.151], [1.84, 0.775, 24.083], [8.795, 4.728, 18.881], [4.215, 9.82, 20.873], [9.005, 10.42, 18.373], [7.076, 9.998, 20.245], [3.878, 9.124, 16.964], [0.692, 2.523, 24.505], [5.615, 4.271, 22.691], [3.591, 4.171, 20.282], [0.242, 4.334, 19.964], [4.51, 6.024, 22.973], [0.367, 4.271, 22.693], [5.955, 6.028, 24.496], [4.318, 6.08, 20.854], [7.081, 2.071, 20.042], [3.099, 7.776, 22.491], [5.614, 0.777, 22.691], [4.498, 2.525, 22.982], [1.848, 3.046, 20.323], [5.428, 0.62, 19.909], [3.999, 7.684, 18.71], [5.956, 9.522, 24.497], [2.879, 3.212, 16.33], [5.625, 7.775, 22.679], [5.339, 10.271, 18.116], [7.093, 0.776, 24.074], [5.576, 8.366, 16.258], [4.51, 9.525, 22.975], [8.46, 7.631, 20.345], [3.136, 2.526, 24.464], [2.837, 7.481, 20.36], [8.337, 4.264, 22.487], [7.563, 4.104, 20.385], [0.703, 6.027, 24.5], [9.587, 9.409, 20.815], [3.144, 9.526, 24.447], [5.695, 4.286, 19.599], [0.366, 0.778, 22.692], [3.085, 0.787, 22.496], [8.518, 6.344, 17.397], [6.15, 3.831, 14.956], [1.842, 4.27, 24.082], [8.387, 2.525, 24.455], [9.374, 5.024, 16.153], [0.377, 7.774, 22.682], [3.673, 4.971, 18.376], [8.35, 7.776, 22.482], [8.669, 0.76, 20.213], [0.297, 9.429, 18.755], [7.018, 6.143, 20.526], [0.702, 9.521, 24.498], [9.782, 7.58, 18.658], [1.492, 5.913, 16.526], [7.214, 2.602, 15.436], [0.082, 2.112, 15.78], [4.859, 1.642, 13.619], [0.218, 8.142, 15.202], [3.998, 0.116, 15.547], [5.813, 6.553, 14.92], [9.722, 3.446, 16.777], [1.209, 4.94, 11.341], [3.018, 8.026, 15.544], [8.149, 2.669, 16.949], [2.936, 4.909, 16.797], [3.351, 1.13, 18.886], [7.235, 7.725, 18.662], [8.464, 2.119, 14.247], [4.012, 5.489, 15.569], [3.848, 3.77, 14.166], [0.595, 0.857, 19.473], [1.83, 1.6, 17.381], [0.44, 3.436, 18.052], [1.63, 7.105, 15.182], [6.609, 5.8, 17.181], [7.193, 9.6, 17.297]]}, "structure_after_r2SCAN": {"cell_angstrom": [10.5, 10.5, 30.0], "elements": "O Si O O O O Si O O O Si O O O Si O O Si O Si O Si O O O Si O Si Si O Si Si O O O O Si O O O O O Si O O O O O Si Si Si Si O O O O O O O O Si O O Si Si Si O O Si O Si O Hf O O O Hf Hf Hf O O O Hf Hf O O O Hf Hf O O Hf O O O O Hf O O Hf Hf Hf O O O O O O Hf O Hf O O O O O Hf O Hf Hf O Hf O Hf O O O O O O Hf O Hf O O O O O Hf Hf O O O O Ge O O O O Dy Ge O O O Ge O O O O Dy O Dy O Ge O Dy", "tags": "1010111101100101101110101000101111011100001000010010101001000001011011002222222111221221121211111221122211222111212121212121212122112212121112111111111111111111111111", "positions_angstrom": [[4.831, 3.457, 11.711], [9.276, 6.598, 9.212], [1.504, 10.477, 11.061], [2.996, 5.014, 5.495], [6.724, 1.679, 11.507], [9.74, 5.319, 12.981], [0.908, 5.271, 12.891], [0.053, 0.819, 13.247], [1.563, 6.036, 7.226], [8.74, 6.326, 10.703], [0.277, 0.929, 11.626], [9.256, 2.443, 7.779], [2.486, 1.594, 9.219], [8.258, 8.067, 15.693], [8.118, 1.306, 7.668], [9.318, 0.787, 10.882], [4.787, 5.591, 12.977], [5.619, 5.34, 8.766], [4.064, 0.937, 11.236], [2.882, 0.409, 10.252], [6.45, 1.145, 15.543], [3.418, 9.474, 7.749], [1.718, 10.039, 17.135], [8.483, 7.932, 8.694], [6.554, 7.587, 12.895], [4.455, 5.193, 6.198], [5.246, 6.572, 5.835], [1.819, 4.564, 6.562], [7.094, 9.041, 12.628], [4.248, 5.209, 7.856], [5.18, 1.89, 11.874], [0.417, 3.703, 10.646], [1.484, 6.726, 13.336], [9.156, 10.487, 15.283], [0.328, 7.123, 9.158], [8.65, 9.069, 13.214], [9.244, 8.928, 14.701], [1.693, 4.158, 13.709], [0.644, 3.569, 9.066], [4.739, 2.2, 7.912], [10.146, 8.079, 6.784], [4.772, 8.794, 7.173], [8.718, 5.071, 11.738], [6.522, 4.073, 8.247], [7.016, 1.912, 6.634], [3.622, 9.763, 9.352], [6.17, 6.789, 8.294], [7.227, 9.72, 11.123], [5.922, 2.996, 7.156], [5.887, 7.631, 6.92], [7.69, 0.711, 10.611], [8.675, 8.676, 7.268], [6.106, 10.045, 13.52], [8.685, 10.321, 7.317], [0.918, 2.387, 11.403], [0.257, 4.085, 6.459], [2.465, 3.141, 7.084], [9.304, 3.797, 10.909], [2.119, 8.528, 7.602], [7.323, 1.287, 9.083], [10.026, 3.853, 7.913], [3.101, 0.407, 7.016], [5.366, 3.873, 5.896], [5.623, 4.923, 11.807], [0.922, 7.451, 7.665], [5.314, 0.555, 14.498], [7.197, 4.759, 12.166], [9.201, 5.213, 8.313], [9.667, 1.35, 14.494], [5.424, 5.491, 10.326], [3.167, 1.871, 7.764], [7.318, 8.254, 6.43], [9.77, 2.814, 22.654], [8.415, 9.818, 24.115], [3.164, 6.313, 24.125], [8.414, 6.313, 24.116], [9.783, 6.312, 22.648], [7.113, 4.561, 23.754], [9.782, 9.815, 22.646], [9.68, 6.266, 20.592], [1.765, 9.428, 19.898], [4.367, 2.604, 20.586], [1.868, 8.063, 23.755], [7.12, 8.064, 23.746], [9.525, 3.078, 20.48], [8.356, 1.078, 22.164], [5.965, 2.816, 24.183], [2.382, 1.068, 20.195], [5.629, 6.53, 18.644], [3.106, 4.556, 22.174], [1.803, 6.009, 19.871], [1.86, 1.066, 23.762], [8.812, 4.987, 18.595], [4.236, 10.109, 20.567], [9.016, 10.672, 18.072], [7.105, 10.257, 19.942], [3.868, 9.331, 16.737], [0.712, 2.814, 24.184], [5.635, 4.561, 22.37], [3.608, 4.432, 19.983], [0.259, 4.599, 19.672], [4.53, 6.314, 22.652], [0.387, 4.561, 22.371], [5.975, 6.319, 24.174], [4.333, 6.361, 20.546], [7.094, 2.336, 19.735], [3.119, 8.066, 22.17], [5.634, 1.068, 22.37], [4.518, 2.815, 22.661], [1.875, 3.308, 19.994], [5.451, 0.893, 19.59], [3.993, 7.948, 18.443], [5.976, 9.812, 24.176], [2.88, 3.437, 16.161], [5.645, 8.065, 22.358], [5.363, 10.492, 17.838], [7.113, 1.066, 23.753], [5.552, 8.547, 16.031], [4.53, 9.815, 22.654], [8.451, 7.915, 20.031], [3.156, 2.817, 24.143], [2.825, 7.733, 20.07], [8.357, 4.555, 22.166], [7.566, 4.378, 20.087], [0.723, 6.317, 24.178], [9.612, 9.688, 20.5], [3.164, 9.817, 24.126], [5.711, 4.552, 19.298], [0.386, 1.068, 22.371], [3.105, 1.077, 22.175], [8.524, 6.544, 17.117], [6.085, 3.978, 14.832], [1.862, 4.561, 23.761], [8.407, 2.816, 24.134], [9.362, 5.22, 15.866], [0.397, 8.064, 22.361], [3.677, 5.263, 18.112], [8.37, 8.066, 22.161], [8.683, 1.037, 19.887], [0.29, 9.677, 18.467], [7.027, 6.407, 20.243], [0.722, 9.811, 24.177], [9.77, 7.841, 18.349], [1.446, 6.172, 16.333], [7.182, 2.765, 15.254], [0.022, 2.26, 15.591], [4.903, 1.793, 13.496], [0.213, 8.401, 14.988], [3.983, 0.32, 15.347], [5.8, 6.676, 14.761], [9.704, 3.659, 16.52], [1.148, 4.998, 11.278], [2.993, 8.253, 15.303], [8.133, 2.888, 16.749], [2.877, 5.147, 16.572], [3.379, 1.361, 18.589], [7.23, 7.961, 18.366], [8.424, 2.29, 14.049], [3.941, 5.703, 15.336], [3.824, 3.878, 14.046], [0.625, 1.117, 19.151], [1.8, 1.826, 17.137], [0.437, 3.685, 17.775], [1.607, 7.333, 14.963], [6.614, 6.01, 16.918], [7.207, 9.802, 17.003]]}, "notes_on_the_results": {"known_limit": "Where our DFT code holds a lanthanide's 4f shell in the core, it uses pslibrary's PAW files with an added f projector. That projector was set by agreement with VASP, so a repeat in VASP isn't wholly independent. "}, "run_times": ["melt and quench of 2 cells with the learned potential PET-MAD, 64 runs (166 atoms): 1,964 to 5,375 s each on 4 vCPUs (AMD EPYC, Intel Xeon).", "r²SCAN relaxation in our DFT code, 128 runs (166 atoms): 105 to 1,311 s each on 16 vCPUs (AMD EPYC, Intel Xeon).", "HSE06 single point in our DFT code, 4 runs (166 atoms): 472 to 553 s each on 16 vCPUs (AMD EPYC)."]}